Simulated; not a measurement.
{"formula": "K2TlGaBr4", "space_group": "P2/m", "property": "spin–orbit splittings at the band edges", "method": {"name": "r²SCAN with spin–orbit coupling", "program": "dft", "known_error": "In our tests on 11 semiconductors with no atom heavier than tellurium, r²SCAN's split-off energies were typically 5% under the measured ones (in Carrier and Wei, arXiv:cond-mat/0403409), while its gaps are usually too narrow, and its spin splittings have had only one test against measurement (Sakano et al., arXiv:1205.3005)."}, "notes": ["The bands, and so the gap, were made self-consistent with spin–orbit coupling, with no atom moved.", "The crystal has an inversion, which with time reversal keeps every level twofold, so no band's spins are split.", "Coordinates of k are in the reciprocal axes of the conventional cell.", "The remaining notes are on the crystal's structure and ground state.", "Without spin–orbit coupling, the gap in r²SCAN+rVV10 of a halide of Tl or Pb is typically about 10% too narrow.", "With spin–orbit coupling a gap in r²SCAN+rVV10 is usually too narrow, so it needn't be nearer the real one than the gap without."], "structure": {"cell": {"a": 7.964, "b": 4.581, "c": 7.945, "beta": 109.36}, "sites": [["K", "1a", 0, 0, 0], ["K", "1f", 0, 0.5, 0.5], ["Tl", "1e", 0.5, 0.5, 0], ["Ga", "1g", 0.5, 0, 0.5], ["Br", "2m", 0.2486, 0, 0.7408], ["Br", "2n", 0.2547, 0.5, 0.26]], "relaxed_in": "r²SCAN+rVV10", "starting_structure": "a calculated one from the Alexandria database"}, "values": {"r²SCAN_gap_without_the_coupling_eV": 3.44, "r²SCAN_gap_with_the_coupling_eV": 3.33, "valence_top_at": "zone-boundary point k = (0.5, 0, 0)", "conduction_bottom_at": "zone-boundary point k = (0.5, 0, 0)", "valence_spin_splitting_meV": 0, "valence_spin_splitting_coefficient_α_eV_Å": 0, "conduction_spin_splitting_meV": 0, "conduction_spin_splitting_coefficient_α_eV_Å": 0}, "ground_state": {"method": "r²SCAN+rVV10", "program": "dft", "energy_above_hull_meV_per_atom": 84, "magnetic_order": "none"}, "notes_on_the_results": {"notes": ["Without the coupling, neither edge is a threefold level that lies clear of the other bands, so no split-off energy is given."]}, "run_times": {"this_property": ["r²SCAN single point, 2 runs (8 atoms): 8 s (32 k-points) and 20 s (128 k-points) on 4 vCPUs (Intel Xeon).", "r²SCAN single point with band energies (8 atoms, 32 k-points, bands at 102 k-points): 12 s on 16 vCPUs (Intel Xeon).", "r²SCAN single point with band energies (8 atoms, 32 k-points, bands at 35 k-points): 13 s on 4 vCPUs (Intel Xeon).", "r²SCAN+SOC single point with band energies (8 atoms, 32 k-points, with a search for the band edges over many further k-points): 7 s on 16 vCPUs (Intel Xeon).", "Together these used 7.8 vCPU-minutes."]}}